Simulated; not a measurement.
{"fragment": "cyclo[CH(SiI3)CHCHCHCH]", "formula": "SiC5H5I3", "face": "CoSi(100)", "about": "Part of a network of reactions for the thermal atomic layer deposition of CoSi on itself. The slab was cut from the crystal at rev-vdW-DF2's lattice (a = 4.419 Å), and is 7.5 Å thick, with its lowest 50% of atoms held and Co and Si outermost. In rev-vdW-DF2 it had the lowest surface energy, by only 1 to 3%, of 29 endings of 6 low-index faces that aren't polar, each in its smallest cell, at chemical potentials midway between those of the film's equilibria with its two neighbouring solids. In rev-vdW-DF2's tests of this slab with Cl, CO and an adatom, a finer k-mesh than the energies' moved an energy of adsorption by up to 0.008 eV (0.5%), a wider cell (where the site was the same) by 0.005 eV (0.3%), and more held layers by 0.01 eV (0.7%), where the percentages are of those energies' mean size. The clean slab has no moment in rev-vdW-DF2, but r²SCAN+rVV10 has a magnetic state that is 20 meV an atom lower, which isn't used.", "method": "Plane-wave PAW DFT. rev-vdW-DF2 made the structures and vibrations, from starts that learned potentials proposed, and r²SCAN+rVV10, optB88-vdW and RPBE are single points on those structures. optB88-vdW is close kin to rev-vdW-DF2, so their agreement shows little, and RPBE has no dispersion, so it binds large fragments too weakly. A star marks what is adsorbed. Each fragment is alone in its cell on a clean face, where a film that grows is crowded and rough. Energies are electronic, with no zero-point energy unless they say so. The slab is Co48Si48, with its lowest 48 atoms held, in a cell of 1.17 nm² by 27.5 Å, with a dipole correction. Its k-mesh is 2×2 shifted for structures and 3×3 for energies, which are extrapolated from a Gaussian smearing of 0.2 eV. Each energy had a search for lower electronic states. rev-vdW-DF2's also tested for a magnet, and the other methods have spin only where it found one. Free molecules and solids were relaxed in rev-vdW-DF2 too, in cells and meshes of their own, and each method has one cutoff for them and the slab. Atoms count as bonded within 1.22 times the sum of their covalent radii plus 0.1 Å, and hollows of different stacking aren't told apart. Wavenumbers are with the slab held still, so by the reduced mass the stretch of a bond to one of its atoms is too low, by up to about half where that atom is much the lighter.", "search": "The learned potential PET-MAD relaxed 112 starts, which were made by bringing the free molecule down onto the face, so a form that lies behind a barrier isn't among them. It then tried 96 changes to the lowest. Another learned potential relaxed 144 more starts. DFT relaxed 5 of the proposed structures.", "known_errors": ["Against 9 binding energies of H, O and small molecules on Ru, Rh and Ir, derived from measurements, the mean absolute error was 0.33 eV (29% of the mean size) in rev-vdW-DF2, 0.49 (43%) in r²SCAN+rVV10, 0.33 (29%) in optB88-vdW and 0.29 (25%) in RPBE. In rev-vdW-DF2, all of them were too strong. RPBE's error is mostly that of NH₃ and two alkanes, which it binds too weakly or not at all. In rev-vdW-DF2, 7 differences between them of over 0.2 eV (0.61 on average) were 25% off, and 100% had the right sign. So rev-vdW-DF2 missed our pass mark (0.2 eV and 25%, with differences under 50% off and 85% right in sign). Trends between faces are barely tested. No measured case had a halogen, a precursor or a large ligand, or was on Mo or a compound.", "A random 75 early fragments were searched again, about three times as hard and from another seed. In rev-vdW-DF2 that found a state over 0.1 eV lower (3% of a mean formation energy) in 6 of them, by at most 0.8 eV. The larger ones among them had had about 50 to 65 starts on PET-MAD, where later ones have 112."], "adsorption_energy_eV": {"reaction": "cyclo[CH(SiI3)CHCHCHCH](g) → cyclo[CH(SiI3)CHCHCHCH]*", "rev-vdW-DF2": -2.32, "r²SCAN+rVV10": -2.54, "optB88-vdW": -2.29, "RPBE": -0.28, "range": "2.26 eV, 122% of their mean size (0.25 eV without RPBE)", "signs": "agree"}, "formation_energy_eV": {"reaction": "3 HI(g) + SiH4(g) + 5 CH4(g) → cyclo[CH(SiI3)CHCHCHCH]* + 11 H2(g)", "rev-vdW-DF2": 1.49, "r²SCAN+rVV10": 1.95, "optB88-vdW": 1.42, "RPBE": 4.6, "range": "3.18 eV, 134% of their mean size (0.53 eV without RPBE)", "signs": "agree"}, "desorption": {"about": "Whole, by detailed balance with an ideal gas, assuming that every collision sticks with no barrier, on 15 sites a nm². It may react sooner. The adsorbate's atoms vibrate harmonically on a rigid slab, with imaginary modes and those under 50 cm⁻¹ raised to that, which understates the entropy of what is loosely bound.", "°C": [200, 300, 400], "rev-vdW-DF2_zero_point_change_on_adsorbing_eV": -0.0, "free_energy_of_adsorption_at_10_Pa_eV": {"rev-vdW-DF2": [-0.78, -0.46, -0.15], "r²SCAN+rVV10": [-1.0, -0.68, -0.37], "optB88-vdW": [-0.75, -0.43, -0.12]}, "log10_rate_constant_per_s": {"rev-vdW-DF2": [-4.7, -0.5, 2.4], "r²SCAN+rVV10": [-7.0, -2.4, 0.8], "optB88-vdW": [-4.4, -0.3, 2.6], "range": [2.6, 2.1, 1.8]}, "unbound_at_this_structure_or_too_weakly_bound_for_a_rate_in": ["RPBE"]}, "in_rev-vdW-DF2": {"bonded": "I to 1 Co (×2); C to 1 Co and 1 Si; C to 1 Co", "bonds_to_the_slab_Å": {"I1–Co(s)": [2.64], "I4–Co(s)": [2.6], "C7–Co(s)": [2.13], "C7–Si(s)": [2.32], "C9–Co(s)": [2.07]}, "own_bonds_Å": {"I1–Si2": 2.56, "Si2–I3": 2.46, "Si2–I4": 2.55, "Si2–C5": 1.9, "C5–C7": 1.54, "C7–C9": 1.45, "C9–C11": 1.46, "C5–C13": 1.5, "C11–C13": 1.36}, "bader_charge_e": -0.26, "bader_charges_e": {"I1": -0.31, "Si2": 1.67, "I3": -0.43, "I4": -0.28, "C5": -0.69, "C7": -0.28, "C9": -0.12, "C11": -0.02, "C13": -0.05}, "work_function_eV": {"clean": 4.79, "with_it": 4.09}, "d_band_centre_of_the_bonded_atoms_when_clean_eV": -1.05, "largest_move_of_a_slab_atom_Å": 0.24, "wavenumbers_cm-1": "24 27 35 47 61 68 73 90 93 100 153 174 190 269 297 337 378 446 569 650 722 756 794 811 894 904 956 972 1021 1053 1092 1093 1190 1240 1287 1332 1524 2614 3039 3053 3091 3113", "poses_and_their_eV_above_it_on_the_structures_mesh": [["I to 1 Co (×2); C to 1 Co and 1 Si; C to 1 Co", 0.0], ["I to 1 Co (×2); C to 1 Co (×2)", 0.02], ["I to 1 Co (×2); C to 1 Co (×2)", 0.08], ["I to 1 Co; C to 1 Co (×3); C to 1 Si", 0.18], ["I to 1 Co (×2); C to 1 Co (×2)", 0.25]], "structure_Å": "I1 0.00 0.00 2.70; Si2 0.64 2.38 3.40; I3 0.49 2.62 5.85; I4 3.04 2.74 2.62; C5 -0.46 3.55 2.40; H6 -0.70 2.84 1.55; C7 0.24 4.83 1.91; H8 1.30 4.96 2.13; C9 -0.66 5.94 2.18; H10 -0.28 6.93 2.48; C11 -1.86 5.38 2.80; H12 -2.73 5.97 3.08; C13 -1.77 4.04 2.93; H14 -2.56 3.37 3.28; Co(s) -0.28 -0.27 0.09; Co(s) 2.82 2.79 0.03; Si(s) 0.74 3.82 -0.12; Co(s) -0.33 5.88 0.14"}, "run_times": ["a search for a fragment's poses with the learned potential PET-MAD (110 atoms): 1,249 s on 16 vCPUs (AMD EPYC).", "relaxations with a learned potential, and not DFT (110 atoms): 31 s on one shared H100.", "rev-vdW-DF2 relaxation of a slab, 6 runs (96 to 110 atoms): 26 to 206 s each on 16 vCPUs (AMD EPYC).", "rev-vdW-DF2 single point on a slab, with a search for lower electronic states, 4 runs (96 to 110 atoms): 41 to 715 s each on 16 vCPUs (AMD EPYC).", "r²SCAN+rVV10 single point on a slab, with a search for lower electronic states, 2 runs (96 to 110 atoms): 247 to 328 s each on 16 vCPUs (AMD EPYC).", "optB88-vdW single point on a slab, with a search for lower electronic states, 2 runs (96 to 110 atoms): 72 to 85 s each on 16 vCPUs (AMD EPYC).", "RPBE single point on a slab, with a search for lower electronic states, 2 runs (96 to 110 atoms): 64 to 66 s each on 16 vCPUs (AMD EPYC).", "rev-vdW-DF2 force constants of an adsorbate by finite differences in the DFT code, 3 runs (110 atoms): 733 to 932 s each on 16 vCPUs (AMD EPYC)."]}